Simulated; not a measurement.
{"formula": "BaLaTcN4", "space_group": "P2_1/m", "property": "relaxed structure and formation energy", "method": {"name": "r²SCAN", "program": "dft", "known_error": "On compounds other than oxides and halides in our tests, it missed measured formation enthalpies by 0.06 eV per atom and volumes by 1.6% on average. Its competing phases and elements may have used any of our builds. Put on one zero, their energies agreed within 0.13 meV per atom in nine of ten, but about one magnetic run in fifty ended in another state."}, "notes": ["A learned potential took the relaxation's first steps, and DFT finished it. No distortion of lower symmetry was looked for, except any that an order of spins or orbitals brings, so the crystal may be unstable against one.", "The hull is built from a list of measured and predicted phases of these elements, in the same method. Most of those were relaxed by a learned potential and then loosely by DFT, which in a few left the potential's cell as it was.", "In our tests the cohesive energies of 22 transition metals missed by 0.4 eV per atom on average, and a compound carries its elements' errors in proportion.", "The density takes Tc's mass number as 98.", "A label such as N1 counts that element's sites, in the structure's order.", "The formation energy is relative to bcc Ba, double hcp La, hcp Tc and N₂ molecules.", "Our list of phases has no other structure of this formula, so none was compared.", "Technetium has no stable isotope, so this crystal is radioactive.", "The gap in r²SCAN is typically 20 to 30% too narrow, by our tests."], "values": {"formation_energy_eV_per_atom": -0.992, "energy_above_hull_meV_per_atom": 0, "cohesive_energy_eV_per_atom": 5.47, "band_gap_eV": 2.17, "gap_is_direct": false, "least_direct_gap_eV": 2.23, "density_g_per_cm3": 5.5, "volume_Å3_per_atom": 18.54, "magnetic_order": "none", "dimensions_of_bonding": 3, "is_polar": false, "nearest_neighbours_Å": {"Tc–N": 1.78, "La–N": 2.49, "Ba–N": 2.85}, "neighbours": {"Ba": "8 N at 2.85 to 3.20 Å", "La": "8 N (6 at 2.49 to 2.75 and 2 at 3.19 Å), 4 Tc (1 at 3.19, 1 at 3.25 and 2 at 3.44 Å), 2 Ba at 3.72 and 3.79 Å and 2 La at 3.93 Å [1 more N at 3.79 Å]", "Tc": "4 N (1 at 1.78 and 3 at 1.81 Å) and 4 La (1 at 3.19, 1 at 3.25 and 2 at 3.44 Å) [TcN₄ tetrahedron, angles 104 to 114°]", "N1": "1 Tc at 1.78 Å, 3 La (1 at 2.58 and 2 at 3.19 Å) and 1 Ba at 2.85 Å", "N2": "1 Tc at 1.81 Å, 1 La at 2.53 Å and 3 Ba (1 at 2.91 and 2 at 3.09 Å)", "N3": "1 Tc at 1.81 Å, 2 La at 2.49 and 2.75 Å and 2 Ba at 2.86 and 3.20 Å"}, "shortest_distances_of_other_pairs_Å": {"Ba–Tc": 3.53}, "lowest_mixture_of_other_formulas": [{"formula": "La2TcN4", "space_group": "Pnma", "share_of_atoms": 0.5, "formation_energy_eV_per_atom": -1.101, "structure_is_by_analogy": true}, {"formula": "Ba2TcN3", "space_group": "P-1", "share_of_atoms": 0.429, "formation_energy_eV_per_atom": -0.84, "structure_is_by_analogy": true}, {"formula": "N2", "space_group": "Pa-3", "share_of_atoms": 0.071, "formation_energy_eV_per_atom": -0.016, "structure_is_from": "the Materials Project"}], "energy_above_that_mixture_meV_per_atom": -80}, "structure": {"cell": {"a": 6.176, "b": 5.883, "c": 7.469, "beta": 106.98}, "sites": [["Ba", "2e", 0.2155, 0.25, 0.4274], ["La", "2e", 0.28, 0.25, 0.9472], ["Tc", "2e", 0.7402, 0.25, 0.8202], ["N", "2e", 0.9195, 0.25, 0.0549], ["N", "2e", 0.9245, 0.25, 0.6717], ["N", "4f", 0.4469, 0.5076, 0.2158]], "relaxed_in": "r²SCAN", "before_relaxation": {"source": "a calculated one from the Alexandria database", "space_group": "P2_1/m", "cell": {"a": 6.211, "b": 5.941, "c": 7.524, "beta": 106.7}, "sites": [["Ba", "2e", 0.2156, 0.25, 0.4252], ["La", "2e", 0.2818, 0.25, 0.947], ["Tc", "2e", 0.7432, 0.25, 0.8222], ["N", "2e", 0.9252, 0.25, 0.0564], ["N", "2e", 0.9288, 0.25, 0.6722], ["N", "4f", 0.4458, 0.5073, 0.2118]]}}, "notes_on_the_results": {"notes": ["Through its 8 N, Ba shares faces with 2 La, edges with 4 Ba, 2 La and 3 Tc, and corners with 2 Ba, 4 La and 2 Tc. Through its 8 N, La shares faces with 2 Ba, edges with 2 Ba, 4 La and 4 Tc, and corners with 4 Ba and 2 La. Through its 4 N, Tc shares edges with 3 Ba and 4 La, and corners with 2 Ba.", "The relaxed crystal is itself among the listed phases, one from Alexandria.", "No moments survive from a start with parallel spins.", "The band gap is indirect, from the zone-boundary point k = (0.5, 0, 0) to a point near k = (0.11, 0, −0.01). The least direct gap lies at a point near k = (0.27, 0, −0.02). Here k is in the reciprocal axes of the conventional cell."]}, "run_times": {"relaxation_and_ground_state": ["The learned potential PET-MAD, first guess at the structure, which DFT may not use (14 atoms): 10 s on 4 vCPUs (AMD EPYC).", "r²SCAN single point (14 atoms, 36 k-points, spin-polarised): 33 s on 4 vCPUs (Intel Xeon).", "r²SCAN single point (14 atoms, 160 k-points): 7 s on 16 vCPUs (AMD EPYC).", "r²SCAN relaxation (14 atoms, 36 k-points, 8 steps): 28 s on 4 vCPUs (Intel Xeon).", "r²SCAN single point with band energies (14 atoms, 36 k-points, bands at 99 k-points): 12 s on 16 vCPUs (Intel Xeon).", "r²SCAN single point with band energies, 2 runs (14 atoms, 36 k-points): 15 s (bands at 10 k-points) and 31 s (bands at 41 k-points) on 4 vCPUs (Intel Xeon).", "Together these used 13 vCPU-minutes."]}}